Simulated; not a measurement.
{"formula": "InAl3P4", "space_group": "P-43m", "property": "a dopant's or impurity's charge states, levels and formation energy", "of": {"defect": "Hf on In's site"}, "series": ["Guests on In's site in InAl3P4 (P-43m)", "Hf on In's site in different crystals"], "results": {"r²SCAN": {"method": {"name": "r²SCAN supercell at one k-point, searched from several starting structures in PBEsol, corrected for its size, and set against HSE06's band edges, with the energies of the states that are stable or nearly so from a larger supercell of 96 atoms", "program": "VASP 6.6.1 for the supercells and the alignment of the band edges, and our DFT code for the host's permittivities, gap in HSE06 and competing phases, with our own scripts for the search, the relaxations and the size correction", "known_error": "As it's run here, against 33 measured levels of 4d and 5d metals on a site (21 in Si or Ge), this method was 0.18 eV off on average, or 14% of the gap (35% at worst), and mostly too high, where guessing mid-gap is 26% off. Any that it didn't find in the gap (5) count as at its edge. That passed our mark. As it's run here, 16 levels of single donors were 0.12 eV from measured ones on average, or 39% of their mean depth. It gave no value for 4 more, which may be the harder ones. The tests of the method as it's run here weren't blind: the calculation, and our rules for which values count, were refined after results on those cases had been seen, though nothing was fitted to them. With earlier builds and no larger supercell, a blind test missed our pass mark on 20 donors, whose depths were 0.15 eV from measured ones on average (75% of the mean depth). Formation energies were checked only for 8 interstitial 3d metals in Si, and were 0.43 eV (16%) from measured ones on average, and mostly too low.", "formation_energies": "They are VASP's, all raised by 0.01 eV, which is our DFT code's difference from it on single points at a charge of +1, each with its own elements. That is because VASP's PAW files here are lighter."}, "values": {"host_band_gap_in_HSE06_eV": 2.4, "stable_charges": [1, 0], "further_charges_may_be_stable": true, "transition_levels": [{"charges": "+1/0", "rests_on": "the carrier's orbital in the distorted cell without it, which avoids self-interaction", "above_valence_band_eV": 1.89, "below_conduction_band_eV": 0.52, "kind": "electron localised at the defect"}], "formation_energy_with_fermi_level_at_valence_band_top_eV": {"+1": 0.75, "0": 2.63, "-1": 5.44}, "formation_energy_with_fermi_level_in_mid_gap_eV": 1.95, "growth_for_these_energies": {"favours_the_defect": "most", "chemical_potentials_from_elements_at_0_K_eV": {"Hf": -2.12, "In": 0.0}, "in_equilibrium_with": ["the phases into which the crystal would decompose, in its place", "solid InP from the Materials Project", "solid HfP from the Materials Project"]}, "unpaired_electrons": {"+1": 0, "0": 1}, "capture_of_a_carrier": {"charge_before": 0, "captures": "hole", "zero_phonon_line_eV": 1.89, "relaxation_energy_eV": 0.12, "mean_phonon_energy_meV": null, "huang_rhys_factor": null, "classical_barrier_to_nonradiative_capture_eV": null, "emission_peak_if_radiative_eV": 1.77, "emission_width_at_300_K_eV": 0.19}}, "bader_charges": {"method": "Bader's partition of r²SCAN's density in our DFT code, on VASP's structures and spins, in units of e. They are usually much smaller than formal charges.", "by_the_cell's_charge": {"+1": {"guest": 1.96, "atom_that_it_replaces": 0.95, "nearest_neighbours": [{"element": "P", "count": 4, "mean_charge": -1.98, "in_the_perfect_crystal": -1.89}]}}}, "second_code": {"method": "Our DFT code repeated the stable states in r²SCAN as single points on VASP's structures and spins, with its own PAW files and its own energies of the elements. It then searched each for a lower electronic state, with the spin free and the atoms held. The structures, the band edges, any change in a larger supercell and any hydrogen-like estimate are taken from the first calculation, so those aren't checked. For a localised carrier only the closed shell at its structure was repeated, since its energy is taken from that.", "levels_above_valence_band": {"(+1/0)": {"VASP_eV": 1.89, "dft_eV": 1.89, "difference_as_percent_of_the_gap": 0.2}}, "formation_energy_from_the_elements_in_mid_gap": {"VASP_eV": -0.18, "dft_eV": -0.17, "difference_as_percent": 5.6}, "search_by_charge": {"+1": "It found no state more than 0.05 eV lower."}}}, "HSE06": {"method": {"name": "HSE06 supercell at one k-point, with the atoms relaxed from where r²SCAN left them after a search in PBEsol, and corrected for its size, with r²SCAN's changes of energy in a larger supercell of 96 atoms", "program": "Our DFT code, after the semilocal runs in VASP 6.6.1, with our own scripts for the search, the relaxations and the size correction", "known_error": "As it's run here, against 33 measured levels of 4d and 5d metals on a site (21 in Si or Ge), this method was 0.12 eV off on average, or 10% of the gap (32% at worst), and mostly too high, where guessing mid-gap is 26% off. Any that it didn't find in the gap (6) count as at its edge. That passed our mark. As it's run here, 19 levels of single donors were 0.10 eV from measured ones on average, or 32% of their mean depth. It gave no value for 1 more, which may be the harder ones. The tests of the method as it's run here weren't blind: the calculation, and our rules for which values count, were refined after results on those cases had been seen, though nothing was fitted to them. With an earlier build of VASP, no larger supercell and the atoms held, a blind test missed our pass mark on 20 donors, whose depths were 0.13 eV from measured ones on average (59% of the mean depth)."}, "values": {"host_band_gap_eV": 2.4, "stable_charges": [1, 0], "further_charges_may_be_stable": true, "transition_levels": [{"charges": "+1/0", "above_valence_band_eV": 1.99, "below_conduction_band_eV": 0.41}], "capture_of_a_carrier": {"charge_before": 0, "captures": "hole", "zero_phonon_line_eV": 1.99, "relaxation_energy_eV": 0.13, "mean_phonon_energy_meV": null, "huang_rhys_factor": null, "classical_barrier_to_nonradiative_capture_eV": null, "emission_peak_if_radiative_eV": 1.86, "emission_width_at_300_K_eV": 0.19}}}, "DD-RSH-CAM": {"method": {"name": "DD-RSH-CAM supercell at one k-point, with the atoms relaxed from where r²SCAN left them after a search in PBEsol, and corrected for its size, with r²SCAN's changes of energy in a larger supercell of 96 atoms", "program": "Our DFT code, after the semilocal runs in VASP 6.6.1, with our own scripts for the search, the relaxations and the size correction", "known_error": "As it's run here, against 31 measured levels of 4d and 5d metals on a site (21 in Si or Ge), this method was 0.17 eV off on average, or 13% of the gap (32% at worst), and mostly too high, where guessing mid-gap is 25% off. Any that it didn't find in the gap (6) count as at its edge. That passed our mark. It gave no value for 2 more. As it's run here, 20 levels of single donors were 0.15 eV from measured ones on average, or 50% of their mean depth, and mostly too deep. The tests of the method as it's run here weren't blind: the calculation, and our rules for which values count, were refined after results on those cases had been seen, though nothing was fitted to them. With an earlier build of VASP, no larger supercell and the atoms held, a blind test missed our pass mark on 17 donors, whose depths were 0.19 eV from measured ones on average (79% of the mean depth)."}, "values": {"host_band_gap_eV": 2.55, "stable_charges": [1, 0], "further_charges_may_be_stable": true, "transition_levels": [{"charges": "+1/0", "above_valence_band_eV": 2.08, "below_conduction_band_eV": 0.47}], "capture_of_a_carrier": {"charge_before": 0, "captures": "hole", "zero_phonon_line_eV": 2.08, "relaxation_energy_eV": 0.13, "mean_phonon_energy_meV": null, "huang_rhys_factor": null, "classical_barrier_to_nonradiative_capture_eV": null, "emission_peak_if_radiative_eV": 1.95, "emission_width_at_300_K_eV": 0.19}}}}, "agreement": "The functionals r²SCAN, HSE06 and DD-RSH-CAM agree that this defect can turn positive (a donor level), and that it is stable at a charge of +1 and 0. A level counts here however deep it is, and needn't dope the crystal. Further charges may be stable in each. The one level that can be compared is (+1/0): r²SCAN, HSE06 and DD-RSH-CAM put it 79%, 83% and 82% of the way up their gaps, and differ by 4% of the gap. These results aren't independent: the hybrids start from r²SCAN's structures and spins, or from each other's, and try no other charge, and r²SCAN takes HSE06's band edges.", "formation_energy_from_the_elements_in_mid_gap": {"about": "The guest comes from its element at 0 K, and any atom that it replaces returns to its own, so no compound limits their chemical potentials. The Fermi level is in the middle of HSE06's gap, and each method has its own lowest charge there. The elements have r²SCAN's structures and magnetic orders in each method, but for weak moments and moves worth under 0.05 eV, and any change that r²SCAN found in a larger supercell is added in each. Unless it's noted otherwise, the r²SCAN and rev-vdW-DF2 values are VASP's, shifted by our DFT code's difference from it on single points in r²SCAN. The HSE06 value comes from the same code and supercells as its levels, with no dispersion forces. The rev-vdW-DF2 value comes from single points in VASP on r²SCAN's structures and spins, at each charge within 0.5 eV of the lowest in r²SCAN. HSE06's and rev-vdW-DF2's formation energies haven't been checked against measurements. HSE06's value rests on elemental Hf, and a hybrid is poorly suited to a metal with partly filled d bands.", "r²SCAN": {"program": "VASP, shifted towards our DFT code", "charge": 1, "energy_eV": -0.17}, "HSE06": {"program": "our DFT code", "charge": 1, "energy_eV": -0.13, "by_charge_with_fermi_level_at_valence_band_top_eV": {"+1": -1.33, "0": 0.66}}, "rev-vdW-DF2": {"program": "VASP, shifted towards our DFT code", "charge": 1, "energy_eV": -0.09}, "agreement": {"on_the_sign": "too near zero to tell", "spread_eV": 0.08, "spread_as_percent_of_the_mean_size": 62}}, "explaining_quantities": {"about": "These are for the first supercell, and the charges that came out stable, except those whose energy is only an estimate. Each functional relaxes from the last one's structure, and stops once it's predicted to gain under 8 meV more (16 in r²SCAN, after its first step), so distances may be a few hundredths of an Å off its own minimum, or still the last one's. One k-point can split bonds that should be equal, by as much as 6% for a soft centre in a narrow gap, and so a splitting of that size doesn't show a real distortion. A guest's move off its site may be false too. Orbitals are Kohn–Sham ones at the supercell's one k-point, which misses the band edges, and count from that functional's own valence-band top with no correction for the cell's charge, so they aren't transition levels. The nearest atoms needn't all be bonded.", "host_band_edges_on_r²SCAN's_structure_with_the_mean_potentials_aligned": {"r²SCAN": {"valence_band_top_eV": 0.0, "conduction_band_bottom_eV": 2.06}, "HSE06": {"valence_band_top_eV": -0.28, "conduction_band_bottom_eV": 2.12}}, "host_static_permittivity_in_r²SCAN_principal_values": [10.2, 10.2, 10.2], "r²SCAN": {"moments_and_shares": "within VASP's atomic spheres", "nearest_atoms_of_the_replaced_atom_Å": {"P": [2.52, 2.52, 2.52, 2.52]}, "by_charge": {"+1": {"nearest_atoms_Å": {"P": [2.51, 2.51, 2.51, 2.51]}, "guest_off_its_site_Å": 0.01, "largest_move_of_a_host_atom_Å": 0.04, "the_cell's_moment_μB": 0, "highest_filled_orbital": {"eV": -0.5, "percent_on_the_guest": 1}, "lowest_empty_orbital": {"eV": 1.96, "percent_on_the_guest": 77}}, "0": {"nearest_atoms_Å": {"P": [2.51, 2.51, 2.51, 2.51]}, "guest_off_its_site_Å": 0.01, "largest_move_of_a_host_atom_Å": 0.03, "percent_of_the_trapped_carrier_on_the_guest": 78}}}, "HSE06": {"moments_and_shares": "Hirshfeld's and Voronoi's, in our DFT code", "nearest_atoms_of_the_replaced_atom_Å": {"P": [2.52, 2.52, 2.52, 2.52]}, "by_charge": {"+1": {"nearest_atoms_Å": {"P": [2.5, 2.5, 2.5, 2.5]}, "guest_off_its_site_Å": 0.02, "largest_move_of_a_host_atom_Å": 0.04, "the_cell's_moment_μB": 0, "highest_filled_orbital": {"eV": -0.54, "percent_on_the_guest": 0}, "lowest_empty_orbital": {"eV": 2.43, "percent_on_the_guest": 41}}, "0": {"nearest_atoms_Å": {"P": [2.51, 2.52, 2.52, 2.52]}, "guest_off_its_site_Å": 0.01, "largest_move_of_a_host_atom_Å": 0.04, "the_cell's_moment_μB": 1, "moment_on_the_guest_μB": 0.58, "highest_filled_orbital": {"eV": 1.89, "percent_on_the_guest": 50}, "lowest_empty_orbital": {"eV": 2.66, "percent_on_the_guest": 14}}}}, "DD-RSH-CAM": {"moments_and_shares": "Hirshfeld's and Voronoi's, in our DFT code", "nearest_atoms_of_the_replaced_atom_Å": {"P": [2.52, 2.52, 2.52, 2.52]}, "by_charge": {"+1": {"nearest_atoms_Å": {"P": [2.5, 2.5, 2.5, 2.5]}, "guest_off_its_site_Å": 0.02, "largest_move_of_a_host_atom_Å": 0.04, "the_cell's_moment_μB": 0, "highest_filled_orbital": {"eV": -0.54, "percent_on_the_guest": 0}, "lowest_empty_orbital": {"eV": 2.61, "percent_on_the_guest": 39}}, "0": {"nearest_atoms_Å": {"P": [2.51, 2.51, 2.52, 2.52]}, "guest_off_its_site_Å": 0.01, "largest_move_of_a_host_atom_Å": 0.04, "the_cell's_moment_μB": 1, "moment_on_the_guest_μB": 0.58, "highest_filled_orbital": {"eV": 1.88, "percent_on_the_guest": 50}, "lowest_empty_orbital": {"eV": 2.82, "percent_on_the_guest": 13}}}}}, "structure": {"host": {"relaxed_in": "r²SCAN", "relaxed_by": "our DFT code", "cell": {"a": 5.579}, "sites": [["In", "1a", 0, 0, 0], ["Al", "3c", 0, 0.5, 0.5], ["P", "4e", 0.261, 0.261, 0.261]], "starting_structure": "an ordered model of a disordered alloy, made by putting other elements into a structure from the Materials Project or the Crystallography Open Database and relaxing it with the learned potential PET-OMat"}, "defect_in_r²SCAN": {"supercell_vectors_Å": [[-5.579, -5.579, 5.579], [-5.579, 5.579, 5.579], [-5.579, 0.0, -11.159]], "the_16_nearest_atoms_from_the_guest_by_charge_Å": {"+1": [["P", -1.45, 1.44, -1.45], ["P", 1.45, 1.45, 1.45], ["P", -1.45, -1.46, 1.44], ["P", 1.45, -1.46, -1.45], ["Al", 0.03, -2.81, 2.8], ["Al", -2.8, 0.02, 2.8], ["Al", -0.02, 2.8, 2.81], ["Al", -2.8, -2.81, -0.04], ["Al", -2.81, 2.8, 0.02], ["Al", 2.8, -2.81, 0.03], ["Al", -0.03, -2.81, -2.81], ["Al", 2.81, -0.03, 2.8], ["Al", 0.02, 2.8, -2.82], ["Al", 2.82, 2.8, -0.03], ["Al", 2.81, 0.02, -2.81], ["Al", -2.81, -0.03, -2.81]], "0": [["P", -1.45, 1.46, -1.43], ["P", 1.45, 1.46, 1.43], ["P", 1.44, -1.47, -1.43], ["P", -1.44, -1.47, 1.43], ["Al", -2.78, -0.01, -2.78], ["Al", 2.79, -0.01, 2.77], ["Al", -2.78, 0.0, 2.78], ["Al", 2.78, 0.0, -2.78], ["Al", 0.0, 2.79, 2.79], ["Al", 0.0, 2.79, -2.79], ["Al", -0.01, -2.81, -2.79], ["Al", 0.01, -2.81, 2.79], ["Al", -2.81, 2.81, 0.01], ["Al", -2.8, -2.82, 0.0], ["Al", 2.81, 2.81, -0.01], ["Al", 2.8, -2.82, 0.0]]}}}, "notes": {"on all the methods": ["Charges from +1 to −3 were calculated, in a supercell of 48 atoms whose images lie 9.7 Å apart. There, at one mean-value k-point, away from Γ, VASP relaxed 41 defect structures with PBEsol, and then, with r²SCAN, the best at each charge that the defect held. A relaxation stops, often at its first step in the second functional, once it is predicted to gain under 4 meV more in the first or 8 meV in the second (16 after its first step), and that gain is counted. One that runs out of steps may have up to 50 meV left. The size correction (after Kumagai and Oba) uses a static permittivity of 10.2. Of the structures in PBEsol, 20 began from random distortions, at charges of +1, 0 and −1. Where PBEsol left other forms near the best there, the lowest few were relaxed in r²SCAN too. That stage found no clearly lower state that is counted.", "Only the nearest neighbours are listed, so longer bonds may be left out.", "Every value leaves out spin–orbit coupling, which in r²SCAN narrows the host's gap by 0.04 eV (2%). It is strong in the 5d shell of Hf, so any level or spin that involves that shell is less sure.", "The host was relaxed with its symmetry kept. On a coarser k-mesh that both codes took, VASP's gap with the supercell's PAW files differs from our DFT code's in HSE06 by +0.001 eV (+0.1%), and in DD-RSH-CAM by +0.004 eV (+0.1%).", "DD-RSH-CAM's share of exact exchange comes from the electronic permittivity in r²SCAN, and wasn't made self-consistent. Fitted to the screening in the random-phase approximation on r²SCAN's bands, its inverse range is 1.23 Å⁻¹.", "The search can still miss a lower structure. In 91 settled defects of a random sample, twelve further random starting structures at each charge that they held lowered the least energy at some Fermi level by over 0.1 eV in 11, in r²SCAN's first supercell. The median of those falls was 0.4 eV (17% of the gap), and the largest 1.9 eV. Counting unstable charges too, 27 of 424 states fell by over 0.1 eV. This record's values include no such further random structures.", "To scale any error here, 0.1 eV is 4.2% of this crystal's gap in HSE06. The tests and other runs of ours that the methods' notes cite mostly used earlier builds of the programs."], "on r²SCAN": ["Aligned by the mean electrostatic potential, HSE06's valence-band top lies 0.28 eV below r²SCAN's, and its conduction-band bottom 0.06 eV above r²SCAN's, whose gap is 2.06 eV with the supercell's settings. Unless it is said below, a deep level stays put while those edges move, so its depth changes by that edge's shift.", "With r²SCAN, VASP also relaxed the states that are stable or nearly so in a larger supercell, of 96 atoms whose images lie 13.7 Å apart, and corrected them likewise. That changed their energies by 0.00 eV at +1, −0.03 eV at 0 and −0.02 eV at 0 with the electron trapped. The results include those changes, while the structures and the relaxation that follows a capture are the first cell's. Any other charge takes the change of the nearest one that was repeated without a trapped carrier. Counting from the valence-band top, the first cell alone gave (+1/0) at 1.90 eV.", "At the level (+1/0) the electron is localised on a single Hf (one with 4 P neighbours). Its energy is taken from the orbital that it fills, in the distorted cell with that orbital empty, since r²SCAN would spread it out, and moves with the conduction-band bottom from r²SCAN to HSE06. It isn't known whether the defect can turn negative, since no starting structure put a second electron into the first one's distortion.", "At a charge of +1, it has 4 P at 2.51 Å, where In had 4 P at 2.52 Å. At a charge of 0 the defect has the localised electron. 78% of its orbital is on one Hf. The Hf's 4 bonds to P, of 2.51 Å, hardly change.", "These energies put the crystal 12 meV per atom above its competing phases of other formulas, which is within the functional's error, so it is taken as level with them, which narrows the chemical potentials' range or fixes them.", "At a charge of 0 the defect can capture a hole from the valence-band top, which frees 1.89 eV. The atoms then move, by 0.9 amu^½ Å in mass-weighted distance, and give 0.12 eV to phonons, so the emission peaks at 1.77 eV. Of that relaxation, 0.06 eV is the correction for the cell's size, mostly for the ions' polarisation beyond it. The motion and its forces are only those within the cell. They relax too little within the cell for the phonons' energy to be told from noise, but by a classical estimate the band is 0.19 eV wide at half its height at 300 K. As it came, that energy is 45 meV, for a Huang–Rhys factor of 2.7, which is only for information. The two states' parabolas cross 6.4 eV up, which is the classical barrier to capture without light. Any error in HSE06's gap passes into these energies. This isn't the light of a transition within Hf's own d or f shells, which wasn't calculated. With so little relaxation the barrier can't be told from noise either. In our tests of an earlier version of this method in GaN, emission peaks were 0.15 to 0.9 eV too low, or 4 to 26% of its gap.", "Where Hf has a partly filled d or f shell, its levels are less sure, since r²SCAN misplaces such a shell.", "HSE06 often makes so wide a gap too narrow, by a few tenths of an eV or, in the widest, by over 2 eV, so levels may lie further from one edge or both than is given, and one just inside the true gap may be missed. The edges' error also passes into the formation energies of charged states, and of those with a shallow or localised carrier.", "The chemical potentials rest on energies at 0 K in r²SCAN, by our DFT code, of the elements, the host and any competing phases, each relaxed within its symmetry and searched for lower magnetic states in small cells. Those phases were picked from lists of known and predicted crystals by earlier calculations and learned potentials' estimates, so one may have been missed. Unmeasured cells that seem to be only the host with a little of the guest weren't counted.", "The formation energy depends only on the difference between the two chemical potentials, and other pairs may give the same."], "on HSE06": ["Our DFT code then relaxed the perfect cell and seven of the defect's structures in HSE06, on the same lattice. The perfect cell's atoms moved by up to 0.01 Å, which gained 0.00 eV, and the defect's structures were given the same moves beforehand. The valence-band top and the gap of 2.40 eV are HSE06's by our DFT code for the crystal's own cell, whose atoms were relaxed likewise, but on a k-mesh and with its symmetry kept. That hardly changed the gap.", "At each structure's end our DFT code searched for a lower electronic state, with the net spin free. The atoms were held in that search, so it can miss a state that is lower only once they have moved. For the states that count it found none more than 0.03 eV lower.", "With r²SCAN, VASP also relaxed the states that are stable or nearly so in a larger supercell, of 96 atoms whose images lie 13.7 Å apart, and corrected them likewise. That changed their energies by 0.00 eV at +1 and −0.02 eV at 0. HSE06 wasn't run in that cell, and its energies at those charges are given the same changes. Any other charge takes the change of the nearest one that was repeated without a trapped carrier. Where its own electron is spread and not trapped, that state takes the change of the one without it.", "As the Fermi level rises through the gap, the defect's charge goes from +1 to 0. (+1/0) lies 1.99 eV above the valence-band top and 0.41 eV below the conduction-band bottom. No negative state was found to be stable in the gap (but no starting structure put a second electron into the first one's distortion).", "Counting from the valence-band top, the study from r²SCAN's energies, in the same gap, has (+1/0) at 1.89 eV. That study's energy at a charge of 0 isn't plain r²SCAN's, whose self-interaction tends to spread a carrier. The trapped electron's energy is taken from its orbital, as calculated in the same structure without that carrier.", "At a charge of +1, it has 4 P at 2.50 Å, where In had 4 P at 2.52 Å. At a charge of 0, with one unpaired electron and 58% of the atoms' spin on one Hf, it has 4 P at 2.52 Å, where In had 4 P at 2.52 Å.", "The defect's own relaxation in HSE06 gained 0.00 eV at +1, 0.00 eV at 0 and 0.01 eV at −1. With self-interaction taken out, the study in r²SCAN traps an electron 0.51 eV from the conduction-band bottom, at a charge of 0. Methods can differ by half an eV or more on such a carrier, even on one structure.", "At a charge of 0 the defect can capture a hole from the valence-band top, which frees 1.99 eV. The atoms then move, by 1.0 amu^½ Å in mass-weighted distance, and give 0.13 eV to phonons, so the emission peaks at 1.86 eV. Of that relaxation, 0.06 eV is the correction for the cell's size, mostly for the ions' polarisation beyond it. The motion and its forces are only those within the cell. They relax too little within the cell for the phonons' energy to be told from noise, but by a classical estimate the band is 0.19 eV wide at half its height at 300 K. As it came, that energy is 44 meV, for a Huang–Rhys factor of 3.0, which is only for information. The two states' parabolas cross 6.6 eV up, which is the classical barrier to capture without light. Any error in HSE06's gap passes into these energies. This isn't the light of a transition within Hf's own d or f shells, which wasn't calculated. With so little relaxation the barrier can't be told from noise either. This hybrid's light, as it's calculated here, wasn't checked against measurement.", "Where Hf has a partly filled d or f shell, its levels are less sure, since its starting structures and spins come from semilocal functionals, and a hybrid too can misplace such a shell.", "These further numbers aren't settled. States at a charge of −2 and −3 aren't counted, since a carrier is held only weakly or loosely, and a distortion that wasn't calculated might trap it. If they are counted, then by HSE06's own states, at +1, 0, −1, −2 and −3, the uncounted state at a charge of −3 misses being stable by 1.72 eV, and the uncounted state at a charge of −2 misses being stable by 0.78 eV. The energy of so spread an electron depends on the cell. At its one k-point, the perfect crystal's lowest empty level lies 0.42 eV above the conduction-band bottom, and the electron gains up to 0.13 eV by exchange with itself.", "HSE06 often makes so wide a gap too narrow, by a few tenths of an eV or, in the widest, by over 2 eV, so levels may lie further from one edge or both than is given, and one just inside the true gap may be missed."], "on DD-RSH-CAM": ["Our DFT code then relaxed the perfect cell and seven of the defect's structures in DD-RSH-CAM, on the same lattice. The perfect cell's atoms hardly moved. The valence-band top and the gap of 2.55 eV are DD-RSH-CAM's by our DFT code for the crystal's own cell, whose atoms were relaxed likewise, but on a k-mesh and with its symmetry kept. That hardly changed the gap. DD-RSH-CAM's share of exact exchange falls from 100% at short range to 13% at long range, which is the inverse of the crystal's electronic permittivity, and is half way between at 0.4 Å.", "At each structure's end our DFT code searched for a lower electronic state, with the net spin free. The atoms were held in that search, so it can miss a state that is lower only once they have moved. For the states that count it found none more than 0.03 eV lower.", "With r²SCAN, VASP also relaxed the states that are stable or nearly so in a larger supercell, of 96 atoms whose images lie 13.7 Å apart, and corrected them likewise. That changed their energies by 0.00 eV at +1 and −0.02 eV at 0. DD-RSH-CAM wasn't run in that cell, and its energies at those charges are given the same changes. Any other charge takes the change of the nearest one that was repeated without a trapped carrier. Where its own electron is spread and not trapped, that state takes the change of the one without it.", "As the Fermi level rises through the gap, the defect's charge goes from +1 to 0. (+1/0) lies 2.08 eV above the valence-band top and 0.47 eV below the conduction-band bottom. No negative state was found to be stable in the gap (but no starting structure put a second electron into the first one's distortion).", "Counting from the valence-band top, the study from r²SCAN's energies, in HSE06's gap of 2.4 eV, has (+1/0) at 1.89 eV. That puts (+1/0) 0.51 eV below HSE06's conduction-band bottom. That study's energy at a charge of 0 isn't plain r²SCAN's, whose self-interaction tends to spread a carrier. The trapped electron's energy is taken from its orbital, as calculated in the same structure without that carrier.", "At a charge of +1, it has 4 P at 2.50 Å, where In had 4 P at 2.52 Å. At a charge of 0, with one unpaired electron and 57% of the atoms' spin on one Hf, it has 4 P at 2.52 Å, where In had 4 P at 2.52 Å.", "The defect's own relaxation in DD-RSH-CAM gained 0.00 eV at +1, 0.00 eV at 0 and 0.01 eV at −1. With self-interaction taken out, the study in r²SCAN traps an electron 0.51 eV from the conduction-band bottom, at a charge of 0. Methods can differ by half an eV or more on such a carrier, even on one structure.", "At a charge of 0 the defect can capture a hole from the valence-band top, which frees 2.08 eV. The atoms then move, by 1.0 amu^½ Å in mass-weighted distance, and give 0.13 eV to phonons, so the emission peaks at 1.95 eV. Of that relaxation, 0.06 eV is the correction for the cell's size, mostly for the ions' polarisation beyond it. The motion and its forces are only those within the cell. They relax too little within the cell for the phonons' energy to be told from noise, but by a classical estimate the band is 0.19 eV wide at half its height at 300 K. As it came, that energy is 44 meV, for a Huang–Rhys factor of 2.9, which is only for information. The two states' parabolas cross 7.4 eV up, which is the classical barrier to capture without light. Any error in DD-RSH-CAM's gap passes into these energies. This isn't the light of a transition within Hf's own d or f shells, which wasn't calculated. With so little relaxation the barrier can't be told from noise either. This hybrid's light, as it's calculated here, wasn't checked against measurement.", "Where Hf has a partly filled d or f shell, its levels are less sure, since its starting structures and spins come from semilocal functionals, and a hybrid too can misplace such a shell.", "These further numbers aren't settled. States at a charge of −2 and −3 aren't counted, since a carrier is held only weakly or loosely, and a distortion that wasn't calculated might trap it. If they are counted, then by DD-RSH-CAM's own states, at +1, 0, −1, −2 and −3, the uncounted state at a charge of −3 misses being stable by 1.41 eV, and the uncounted state at a charge of −2 misses being stable by 0.59 eV. The energy of so spread an electron depends on the cell. At its one k-point, the perfect crystal's lowest empty level lies 0.43 eV above the conduction-band bottom, and the electron gains up to 0.23 eV by exchange with itself."]}, "run_times": ["HSE06 single point, with a search for lower states, in our DFT code, 2 runs (48 atoms): 31 to 54 s each on 8 vCPUs (AMD EPYC, Intel Xeon).", "HSE06 relaxation, with a search for lower states, in our DFT code, 8 runs (48 atoms): 34 to 401 s each on 8 vCPUs (AMD EPYC, Intel Xeon).", "HSE06 band edges of the host in our DFT code, 2 runs (8 atoms): 5 to 9 s each on 16 vCPUs (AMD EPYC).", "HSE06 relaxation of the host's own cell in our DFT code (8 atoms): 13 s on 8 vCPUs (AMD EPYC).", "DD-RSH-CAM single point, with a search for lower states, in our DFT code, 2 runs (48 atoms): 46 to 67 s each on 8 vCPUs (AMD EPYC).", "DD-RSH-CAM relaxation, with a search for lower states, in our DFT code, 8 runs (48 atoms): 33 to 917 s each on 8 vCPUs (AMD EPYC, Intel Xeon).", "DD-RSH-CAM band edges of the host in our DFT code, 2 runs (8 atoms): 6 to 10 s each on 16 vCPUs (AMD EPYC).", "DD-RSH-CAM relaxation of the host's own cell in our DFT code (8 atoms): 36 s on 8 vCPUs (Intel Xeon).", "HSE06 single point of a reference in our DFT code, 2 runs (1 to 2 atoms): 15 to 21 s each on 8 vCPUs (AMD EPYC).", "r²SCAN single point, with a search for lower states, in our DFT code, 3 runs (48 atoms): 22 to 65 s each on 8 vCPUs (AMD EPYC, Intel Xeon).", "r²SCAN single point of a reference in our DFT code, 2 runs (1 to 2 atoms): 4 to 5 s each on 8 vCPUs (AMD EPYC)."]}